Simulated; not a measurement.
{"material": "amorphous SiO₂/largely crystalline HfO₂ with an oxide layer of 75% Ce and 25% Eu", "family": "dipole layers between amorphous silica and largely crystalline hafnia", "design": {"dopant": "Eu", "codopant": "Ce", "share": 75}, "added_cations_1e14_per_cm2": {"Ce": 5.44, "Eu": 1.81}, "method": "Learned potentials made this structure. NEP89 quenched the two films, and PET-MAD relaxed them, and then, with every mass set to 25 u, melted the middle of the stack at 5000 K, held it at 3200 K for 4.5 ps, cooled it to 1400 K in 9 ps and then to 100 K, and relaxed it. r²SCAN in VASP at 420 eV (PAW, Γ point, dipole correction) then relaxed it for up to 12 steps, towards 0.12 eV/Å. Atoms tagged 0 stayed where the potentials put them, and those tagged 2 moved as one body. A threshold shift is the vacuum step of a blank, which is the same stack with a layer of HfO₂, less this stack's. The learned potential is poor for open 4f shells, so it melted Y in place of Eu, and only the DFT relaxation tells the two apart. There Eu is trivalent, with its 4f electrons held in the core, so their levels are left out of the gap. Our DFT code has no PAW file of Eu, Gd or Yb with 4f in the core, so VASP calculated these cells. The undoped ones are our DFT code's.", "check_against_measurements": "This method missed its check: for six elements, differences between mean shifts were 0.32 V off, where 0.25 was allowed and predicting no change gives 0.44. That supports a large change's direction, and not its size. The other quantities are unchecked. No measured shift was compared for Ce. No measured shift was compared for Eu.", "limits": "There is no silicon channel, gate metal or fixed charge, and the layer was put at the interface by hand. The potentials have no explicit long-range electrostatics. PET-MAD's energies favour large dipoles more than r²SCAN's do, so it probably exaggerates differences between layers. The slab's free faces can set its gap. The melt's height is fixed by an assumed volume for each oxide, which the added thickness mostly repeats.", "note": "This is one small glass. Its step scatters from glass to glass by 0.6 to 1.2 V, depending on the layer, so only the mean of many is a prediction. A state's shares are of its weight inside VASP's PAW spheres, and another division would give other shares.", "zero_of_the_shifts": "The blank only adds HfO₂ to HfO₂, which should shift nothing, yet its vacuum step lies 0.26 ± 0.05 V from that of the stack with no layer, for an unknown cause. So the zero of these shifts is unsure by about that much, and those from the blank were mostly more negative than the measured ones.", "threshold_shift_of_all_cells_V": {"mean": -0.483, "standard_error": 0.062, "cells": 123, "mean_from_the_stack_with_no_layer": -0.203}, "r2SCAN": {"vacuum_step_hafnia_less_silica_eV": -1.106, "slab_gap_eV": 1.15, "highest_filled_state_shares": {"Si": 0.0, "O": 0.95, "Hf": 0.05, "Ce": 0.0, "Eu": 0.0}, "lowest_empty_state_shares": {"Si": 0.0, "O": 0.01, "Hf": 0.0, "Ce": 0.99, "Eu": 0.0}, "threshold_shift_V": -0.735, "largest_force_left_eV_per_angstrom": 0.188, "dopants": {"Ce": {"effective_coordination_number": 5.23, "oxygen_bond_angstrom": 2.246, "share_of_its_oxygens_on_Si": 0.54, "share_of_its_oxygens_on_Hf": 0.5}, "Eu": {"effective_coordination_number": 4.2, "oxygen_bond_angstrom": 2.241, "share_of_its_oxygens_on_Si": 0.89, "share_of_its_oxygens_on_Hf": 0.22}}, "Si_O_Si_bridges": 38, "oxygens_on_one_Si": 21, "O_O_bonds": 0}, "structure_from_the_learned_potentials": {"cell_angstrom": [10.5, 10.5, 30.0], "elements": "Si O O O O Si Si O O O Si O Si O O Si Si O Si Si O O O O O O O Si O O Si O O O O O O O Si O Si Si O O Si O Si O O O O Si O O O O Si O O O Si O O Si O O Si O O Si Si Si O O O O Hf O O Hf Hf O O O O O Hf O O O O O Hf O O O Hf O O O O O O Hf O O Hf Hf Hf O O O O O Hf O O Hf Hf Hf O O Hf O O Hf O O O O Hf Hf O O Hf O Hf O Hf Hf O Hf Hf O O O O O O Ce O O Eu Ce O O O Eu O Ce O O Ce Ce O O Ce", "tags": "11111010010010001101010101001101001111001001101010010010000111100101101111211121121112111212112221221111212212122111111222222121212211222212222211111111111111111111111", "positions_angstrom": [[0.114, 3.189, 16.333], [7.023, 3.544, 10.565], [2.521, 9.259, 11.917], [1.377, 2.962, 15.313], [3.69, 7.848, 20.583], [1.683, 9.349, 6.146], [9.391, 6.22, 10.0], [3.358, 4.165, 8.742], [4.925, 0.256, 5.903], [7.724, 9.209, 16.968], [9.61, 0.079, 6.33], [5.833, 0.377, 8.37], [4.024, 1.567, 11.523], [0.012, 7.313, 9.022], [5.95, 8.423, 5.574], [5.747, 9.278, 8.64], [8.546, 3.085, 10.037], [2.117, 6.032, 12.937], [7.364, 8.308, 6.418], [6.331, 3.637, 12.039], [2.105, 6.207, 7.989], [0.331, 4.182, 12.77], [8.967, 1.576, 6.152], [7.463, 4.997, 17.098], [4.511, 8.769, 7.695], [5.656, 8.77, 10.13], [7.072, 8.589, 8.001], [4.584, 9.181, 6.101], [9.18, 2.11, 11.135], [4.734, 0.128, 11.786], [1.116, 0.447, 8.451], [5.0, 2.687, 12.167], [8.209, 4.13, 6.842], [3.106, 8.949, 5.423], [2.463, 1.396, 12.06], [10.353, 6.396, 11.449], [9.457, 4.474, 10.022], [9.315, 2.9, 15.38], [8.014, 2.541, 7.074], [8.266, 6.064, 8.743], [2.947, 9.222, 15.284], [0.682, 6.831, 7.618], [0.907, 7.991, 6.539], [0.337, 0.095, 12.731], [4.066, 9.322, 12.502], [1.533, 2.036, 8.436], [7.823, 9.571, 15.372], [8.243, 2.182, 8.646], [1.733, 4.976, 10.5], [2.145, 10.183, 7.458], [6.48, 2.259, 6.666], [1.596, 0.063, 11.62], [10.131, 0.107, 7.888], [10.202, 5.732, 6.962], [0.053, 7.463, 16.401], [7.892, 6.78, 6.249], [8.597, 5.654, 7.193], [3.987, 2.076, 7.476], [8.492, 9.428, 6.01], [7.746, 8.111, 14.674], [1.04, 5.351, 11.914], [3.928, 6.366, 9.88], [9.289, 10.222, 14.796], [5.31, 1.259, 7.107], [0.48, 10.253, 5.452], [3.756, 1.895, 9.974], [3.064, 2.584, 8.674], [1.169, 0.043, 10.054], [9.064, 8.143, 18.854], [2.675, 5.5, 9.309], [0.155, 9.615, 14.12], [2.949, 3.297, 15.727], [0.222, 0.132, 20.969], [5.978, 5.4, 14.745], [1.975, 9.262, 22.764], [1.82, 0.149, 18.946], [7.295, 9.421, 19.095], [5.416, 5.505, 18.934], [8.973, 9.262, 22.762], [1.956, 6.652, 20.419], [9.006, 6.833, 20.519], [3.725, 8.936, 24.576], [3.726, 5.366, 20.902], [0.079, 4.786, 16.814], [0.237, 7.939, 20.802], [1.97, 1.289, 22.562], [0.095, 4.162, 19.005], [8.802, 3.064, 18.953], [0.356, 2.659, 20.43], [5.474, 4.01, 22.762], [3.537, 2.646, 20.296], [8.975, 4.014, 22.765], [5.483, 6.845, 20.439], [3.319, 3.274, 17.302], [3.724, 1.243, 24.516], [0.223, 6.495, 24.527], [3.726, 10.375, 23.046], [1.975, 5.132, 18.982], [7.224, 6.494, 24.522], [1.975, 4.014, 22.76], [8.987, 5.658, 14.805], [7.156, 0.156, 20.824], [1.792, 8.035, 18.828], [5.503, 1.534, 20.364], [0.227, 3.684, 24.575], [5.576, 2.973, 18.85], [5.474, 7.79, 24.152], [0.223, 10.377, 23.046], [7.171, 4.213, 19.176], [7.223, 3.684, 24.577], [7.17, 2.686, 20.74], [0.223, 8.938, 24.575], [8.972, 1.29, 22.565], [3.777, 0.173, 20.86], [3.852, 4.192, 19.045], [7.232, 5.416, 20.868], [3.074, 4.851, 15.222], [8.942, 1.62, 20.412], [7.516, 4.124, 15.261], [8.973, 7.79, 24.153], [8.975, 6.541, 22.568], [3.725, 6.494, 24.524], [5.473, 2.538, 24.152], [5.472, 1.289, 22.566], [0.224, 1.244, 24.518], [1.954, 1.405, 20.496], [7.222, 8.935, 24.576], [0.2, 5.381, 20.889], [5.472, 6.537, 22.568], [9.043, 5.592, 18.932], [8.974, 2.539, 24.151], [1.973, 7.791, 24.156], [9.038, 0.166, 19.026], [7.27, 7.967, 20.623], [0.224, 5.129, 23.053], [5.475, 9.26, 22.76], [3.725, 5.128, 23.051], [7.225, 1.243, 24.523], [0.215, 9.358, 19.353], [7.225, 5.126, 23.05], [1.973, 6.541, 22.571], [1.974, 2.539, 24.148], [7.225, 10.377, 23.049], [3.724, 3.685, 24.576], [4.814, 7.876, 12.435], [5.705, 5.163, 12.09], [5.582, 8.204, 18.823], [3.639, 9.81, 16.626], [1.462, 9.868, 15.038], [3.673, 9.288, 18.895], [3.892, 2.212, 15.013], [0.476, 2.539, 17.742], [9.754, 2.401, 13.125], [1.044, 6.171, 15.128], [0.033, 8.068, 13.706], [2.883, 7.592, 15.22], [5.635, 0.308, 18.677], [8.743, 6.992, 13.114], [8.088, 6.861, 10.979], [4.342, 6.103, 13.839], [6.646, 0.094, 15.014], [7.458, 3.398, 13.215], [5.269, 1.151, 16.28], [5.922, 6.685, 10.417], [3.934, 9.71, 14.084], [6.562, 2.651, 16.153], [8.64, 6.814, 16.885]]}, "structure_after_r2SCAN": {"cell_angstrom": [10.5, 10.5, 30.0], "elements": "Si O O O O Si Si O O O Si O Si O O Si Si O Si Si O O O O O O O Si O O Si O O O O O O O Si O Si Si O O Si O Si O O O O Si O O O O Si O O O Si O O Si O O Si O O Si Si Si O O O O Hf O O Hf Hf O O O O O Hf O O O O O Hf O O O Hf O O O O O O Hf O O Hf Hf Hf O O O O O Hf O O Hf Hf Hf O O Hf O O Hf O O O O Hf Hf O O Hf O Hf O Hf Hf O Hf Hf O O O O O O Ce O O Eu Ce O O O Eu O Ce O O Ce Ce O O Ce", "tags": "11111010010010001101010101001101001111001001101010010010000111100101101111211121121112111212112221221111212212122111111222222121212211222212222211111111111111111111111", "positions_angstrom": [[0.222, 3.062, 16.206], [7.081, 3.556, 10.526], [2.637, 9.186, 11.8], [1.436, 2.725, 15.149], [3.787, 7.672, 20.426], [1.683, 9.349, 6.146], [9.413, 6.23, 9.98], [3.358, 4.165, 8.742], [4.925, 0.256, 5.903], [7.804, 9.183, 16.922], [9.61, 0.079, 6.33], [5.833, 0.377, 8.37], [4.077, 1.543, 11.512], [0.012, 7.313, 9.022], [5.95, 8.423, 5.574], [5.747, 9.278, 8.64], [8.604, 3.094, 10.012], [2.19, 6.18, 12.87], [7.364, 8.308, 6.418], [6.375, 3.643, 11.989], [2.105, 6.207, 7.989], [0.421, 4.326, 12.857], [8.967, 1.576, 6.152], [7.529, 4.945, 17.022], [4.511, 8.769, 7.695], [5.648, 8.717, 10.108], [7.072, 8.589, 8.001], [4.584, 9.181, 6.101], [9.292, 2.149, 11.106], [4.814, 0.113, 11.761], [1.116, 0.447, 8.451], [5.059, 2.68, 12.122], [8.209, 4.13, 6.842], [3.106, 8.949, 5.423], [2.517, 1.323, 12.065], [10.351, 6.428, 11.431], [9.505, 4.49, 9.975], [9.367, 2.874, 15.299], [8.014, 2.541, 7.074], [8.266, 6.064, 8.743], [3.05, 9.132, 15.223], [0.682, 6.831, 7.618], [0.907, 7.991, 6.539], [0.43, -0.02, 12.699], [4.174, 9.254, 12.406], [1.533, 2.036, 8.436], [7.883, 9.608, 15.345], [8.243, 2.182, 8.646], [1.74, 4.99, 10.51], [2.145, 10.183, 7.458], [6.48, 2.259, 6.666], [1.677, -0.022, 11.581], [10.131, 0.107, 7.888], [10.202, 5.732, 6.962], [0.098, 7.39, 16.374], [7.892, 6.78, 6.249], [8.597, 5.654, 7.193], [3.987, 2.076, 7.476], [8.492, 9.428, 6.01], [7.725, 8.157, 14.635], [1.086, 5.459, 11.911], [3.926, 6.376, 9.875], [9.385, 10.184, 14.79], [5.31, 1.259, 7.107], [0.48, 10.253, 5.452], [3.758, 1.894, 9.975], [3.064, 2.584, 8.674], [1.194, 0.012, 10.039], [9.112, 8.046, 18.756], [2.675, 5.5, 9.309], [0.214, 9.53, 14.089], [3.006, 3.159, 15.524], [0.322, -0.012, 20.818], [6.163, 5.51, 14.62], [2.06, 9.117, 22.596], [1.89, 0.002, 18.803], [7.366, 9.308, 19.032], [5.479, 5.35, 18.793], [9.058, 9.117, 22.595], [2.045, 6.513, 20.273], [9.094, 6.694, 20.374], [3.81, 8.791, 24.409], [3.811, 5.199, 20.744], [0.306, 4.658, 16.653], [0.321, 7.792, 20.649], [2.055, 1.144, 22.395], [0.181, 4.052, 18.878], [8.896, 2.975, 18.836], [0.447, 2.522, 20.271], [5.559, 3.866, 22.595], [3.601, 2.484, 20.104], [9.06, 3.869, 22.598], [5.584, 6.697, 20.29], [3.42, 3.177, 17.098], [3.808, 1.098, 24.349], [0.308, 6.35, 24.36], [3.81, 10.23, 22.878], [2.066, 4.994, 18.844], [7.309, 6.349, 24.354], [2.06, 3.869, 22.594], [9.045, 5.643, 14.841], [7.229, 0.03, 20.707], [1.878, 7.892, 18.709], [5.568, 1.404, 20.238], [0.312, 3.539, 24.408], [5.638, 2.818, 18.687], [5.558, 7.645, 23.985], [0.308, 10.232, 22.88], [7.23, 4.064, 19.016], [7.308, 3.539, 24.41], [7.239, 2.544, 20.562], [0.308, 8.793, 24.408], [9.056, 1.145, 22.398], [3.85, 0.027, 20.709], [3.919, 4.056, 18.904], [7.327, 5.268, 20.688], [3.091, 4.706, 14.98], [9.037, 1.511, 20.276], [7.583, 4.094, 15.171], [9.058, 7.645, 23.986], [9.06, 6.396, 22.401], [3.81, 6.349, 24.357], [5.558, 2.394, 23.984], [5.556, 1.144, 22.399], [0.308, 1.099, 24.351], [2.022, 1.253, 20.352], [7.307, 8.79, 24.409], [0.281, 5.232, 20.732], [5.556, 6.392, 22.401], [9.18, 5.506, 18.755], [9.059, 2.394, 23.984], [2.058, 7.646, 23.989], [9.121, 0.052, 18.931], [7.354, 7.821, 20.519], [0.309, 4.984, 22.886], [5.56, 9.116, 22.593], [3.81, 4.983, 22.884], [7.31, 1.098, 24.356], [0.3, 9.218, 19.22], [7.309, 4.981, 22.883], [2.058, 6.396, 22.404], [2.059, 2.394, 23.981], [7.31, 10.232, 22.882], [3.809, 3.54, 24.409], [4.945, 7.817, 12.355], [5.738, 5.166, 12.005], [5.707, 8.054, 18.688], [3.747, 9.767, 16.536], [1.541, 9.728, 14.994], [3.76, 9.146, 18.778], [3.977, 2.08, 14.842], [0.551, 2.407, 17.615], [10.004, 2.361, 13.097], [1.087, 6.143, 15.084], [0.014, 7.99, 13.685], [2.996, 7.49, 15.219], [5.712, 0.176, 18.586], [8.639, 6.936, 13.108], [8.077, 6.847, 10.925], [4.401, 6.084, 13.76], [6.752, 0.184, 15.018], [7.512, 3.455, 13.154], [5.311, 1.174, 16.303], [5.967, 6.621, 10.271], [4.011, 9.57, 13.995], [6.566, 2.718, 16.074], [8.608, 6.818, 16.814]]}, "run_times": ["melt and quench of 2 cells with the learned potential PET-MAD, 64 runs (167 atoms): 2,068 to 5,262 s each on 4 vCPUs (AMD EPYC, Intel Xeon).", "r²SCAN relaxation in VASP, 128 runs (167 atoms): 1,281 to 13,931 s each on 16 vCPUs (AMD EPYC, Intel Xeon).", "HSE06 single point in VASP, 4 runs (167 atoms): 1,666 to 3,541 s each on 16 vCPUs (AMD EPYC, Intel Xeon)."]}